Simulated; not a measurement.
{"material": "amorphous SiO₂/largely crystalline HfO₂ with an oxide layer of 75% Sn and 25% La", "family": "dipole layers between amorphous silica and largely crystalline hafnia", "design": {"dopant": "Sn", "codopant": "La", "share": 25}, "added_cations_1e14_per_cm2": {"La": 1.81, "Sn": 5.44}, "method": "Learned potentials made this structure. NEP89 quenched the two films, and PET-MAD relaxed them, and then, with every mass set to 25 u, melted the middle of the stack at 5000 K, held it at 3200 K for 4.5 ps, cooled it to 1400 K in 9 ps and then to 100 K, and relaxed it. r²SCAN at 500 eV (PAW, Γ point, dipole correction) then relaxed it for up to 12 steps, towards 0.12 eV/Å. Atoms tagged 0 stayed where the potentials put them, and those tagged 2 moved as one body. The undoped stacks' and crystalline oxides' values were calculated beforehand in the DFT code, with the same PAW files. A threshold shift is the vacuum step of a blank, which is the same stack with a layer of HfO₂, less this stack's.", "check_against_measurements": "This method missed its check: for six elements, differences between mean shifts were 0.32 V off, where 0.25 was allowed and predicting no change gives 0.44. That supports a large change's direction, and not its size. The other quantities are unchecked. No measured shift was compared for Sn.", "limits": "There is no silicon channel, gate metal or fixed charge, and the layer was put at the interface by hand. The potentials have no explicit long-range electrostatics. PET-MAD's energies favour large dipoles more than r²SCAN's do, so it probably exaggerates differences between layers. The slab's free faces can set its gap. The melt's height is fixed by an assumed volume for each oxide, which the added thickness mostly repeats.", "note": "This is one small glass. Its step scatters from glass to glass by 0.6 to 1.2 V, depending on the layer, so only the mean of many is a prediction. A state's shares are as the DFT code divides it among the atoms, and another division would give other shares.", "zero_of_the_shifts": "The blank only adds HfO₂ to HfO₂, which should shift nothing, yet its vacuum step lies 0.26 ± 0.05 V from that of the stack with no layer, for an unknown cause. So the zero of these shifts is unsure by about that much, and those from the blank were mostly more negative than the measured ones. This layer's mean shift is negative from the blank and positive from the stack with no layer, so the calculation doesn't show which way it moves a threshold.", "threshold_shift_of_all_cells_V": {"mean": -0.218, "standard_error": 0.074, "cells": 124, "mean_from_the_stack_with_no_layer": 0.048}, "r2SCAN": {"vacuum_step_hafnia_less_silica_eV": -1.902, "slab_gap_eV": 1.977, "highest_filled_state_shares": {"Si": 0.0, "O": 0.95, "Hf": 0.04, "La": 0.0, "Sn": 0.0}, "lowest_empty_state_shares": {"Si": 0.01, "O": 0.56, "Hf": 0.02, "La": 0.01, "Sn": 0.4}, "threshold_shift_V": 0.209, "largest_force_left_eV_per_angstrom": 0.948, "dopants": {"La": {"effective_coordination_number": 4.29, "oxygen_bond_angstrom": 2.342, "share_of_its_oxygens_on_Si": 0.33, "share_of_its_oxygens_on_Hf": 0.58}, "Sn": {"effective_coordination_number": 4.92, "oxygen_bond_angstrom": 2.032, "share_of_its_oxygens_on_Si": 0.3, "share_of_its_oxygens_on_Hf": 0.48}}, "Si_O_Si_bridges": 44, "oxygens_on_one_Si": 8, "O_O_bonds": 0}, "structure_from_the_learned_potentials": {"cell_angstrom": [10.5, 10.5, 30.0], "elements": "Si O O O O O Si O O O O O Si Si O Si O O O Si O O O Si O Si Si Si O O Si Si O Si Si Si O O O Si Si O Si O O Si O O O O O Si O Si O O O O Si O Si O Si O O O O O O O O O O O O O O O Hf Hf O O O O O Hf Hf Hf Hf O O O O O O O Hf O Hf Hf O Hf O Hf Hf O O O O O Hf O O O O O O Hf O O O Hf O O Hf Hf O Hf O O Hf O Hf Hf O Hf O O O O O O Hf Hf O O La O O O O La Sn Sn Sn O O O Sn O O O O O Sn O Sn", "tags": "11011111001111111000010010000111011000100000100000101010101000101110011111122212122121211121221121222221222111211212211212111112221221221112221111111111111111111111111", "positions_angstrom": [[9.803, 2.648, 11.589], [0.783, 6.259, 12.8], [5.498, 1.942, 7.996], [5.472, 7.649, 12.062], [0.703, 5.706, 17.228], [3.626, 7.867, 10.147], [2.532, 6.794, 9.64], [0.53, 4.111, 14.913], [8.62, 5.064, 6.896], [3.021, 6.167, 8.202], [3.725, 1.599, 10.079], [7.018, 4.102, 11.009], [4.995, 8.463, 10.771], [6.951, 2.828, 12.017], [2.305, 4.084, 12.892], [6.9, 4.72, 14.384], [8.227, 6.286, 11.913], [2.45, 4.68, 5.993], [6.457, 4.384, 8.225], [3.416, 8.642, 6.457], [3.221, 0.674, 7.636], [8.323, 5.78, 9.391], [1.993, 8.897, 7.253], [6.089, 3.212, 7.174], [6.256, 1.972, 20.552], [8.752, 9.887, 7.518], [2.376, 6.126, 6.688], [6.188, 8.374, 8.008], [5.011, 3.895, 6.17], [1.374, 10.171, 13.421], [2.175, 5.619, 12.395], [4.413, 1.018, 11.425], [9.232, 0.253, 6.219], [8.298, 5.113, 10.859], [1.292, 3.238, 13.848], [0.744, 7.982, 7.78], [3.233, 3.182, 7.989], [9.786, 8.64, 7.691], [1.12, 7.555, 9.307], [7.53, 5.58, 8.012], [8.826, 3.444, 6.797], [0.48, 1.343, 7.836], [0.002, 1.269, 6.277], [3.533, 9.895, 5.427], [3.391, 6.456, 13.067], [3.462, 3.5, 6.389], [7.404, 2.807, 6.326], [4.726, 8.61, 7.39], [8.807, 0.345, 8.838], [3.287, 2.171, 5.483], [8.46, 5.814, 17.273], [3.953, 1.818, 8.538], [2.048, 2.027, 14.617], [2.821, 0.724, 6.03], [2.367, 5.659, 10.765], [9.991, 2.781, 5.87], [5.75, 1.854, 11.652], [9.069, 2.975, 8.339], [4.882, 6.989, 13.429], [6.768, 6.92, 7.59], [9.789, 1.638, 8.896], [0.836, 6.633, 6.85], [2.555, 0.66, 13.916], [7.237, 9.408, 7.344], [4.768, 9.982, 11.204], [10.43, 1.838, 10.338], [0.241, 2.471, 12.855], [3.229, 7.18, 5.776], [1.272, 0.677, 5.516], [9.002, 7.197, 19.22], [6.797, 3.347, 13.53], [6.129, 8.464, 9.61], [1.046, 5.516, 20.195], [9.141, 0.204, 18.957], [9.01, 1.896, 20.88], [10.126, 5.412, 24.524], [2.068, 5.418, 24.563], [7.637, 3.67, 22.755], [2.491, 1.906, 19.319], [0.92, 0.162, 24.144], [8.342, 2.011, 11.875], [10.163, 3.661, 22.567], [2.07, 8.911, 24.563], [6.432, 3.779, 18.652], [4.87, 5.424, 24.505], [10.499, 0.169, 20.487], [3.501, 8.916, 23.029], [10.462, 3.754, 20.401], [2.288, 5.3, 18.325], [3.761, 8.952, 20.772], [4.872, 1.923, 24.507], [1.368, 0.254, 18.923], [10.162, 7.164, 22.567], [4.911, 7.168, 22.547], [10.025, 7.588, 15.169], [6.44, 7.202, 18.915], [8.754, 5.419, 23.051], [0.768, 7.978, 18.517], [8.753, 1.92, 23.051], [0.921, 7.164, 24.146], [7.639, 7.171, 22.756], [6.162, 0.172, 24.139], [4.87, 8.921, 24.503], [2.524, 8.987, 19.013], [0.922, 3.663, 24.146], [2.382, 0.164, 22.745], [4.91, 3.667, 22.55], [4.804, 1.937, 16.64], [1.123, 8.947, 20.791], [3.823, 5.342, 20.981], [6.163, 3.67, 24.138], [1.058, 1.978, 20.778], [9.022, 9.018, 20.933], [7.31, 5.421, 24.568], [3.745, 1.915, 20.933], [2.385, 3.667, 22.748], [10.126, 8.92, 24.523], [7.696, 8.861, 19.332], [6.228, 8.921, 20.735], [2.072, 1.913, 24.563], [3.897, 0.297, 18.872], [6.163, 7.171, 24.135], [9.052, 5.379, 20.94], [0.438, 9.92, 16.2], [4.948, 7.09, 20.386], [7.763, 5.509, 19.223], [6.599, 0.106, 18.803], [3.502, 1.916, 23.031], [7.313, 1.923, 24.573], [7.635, 0.173, 22.757], [5.099, 3.742, 20.46], [7.31, 8.923, 24.569], [3.501, 5.419, 23.031], [5.188, 0.165, 20.424], [2.382, 7.166, 22.744], [8.753, 8.922, 23.05], [4.73, 7.988, 14.684], [8.981, 3.716, 19.014], [3.802, 3.558, 18.881], [4.91, 0.17, 22.55], [10.13, 1.913, 24.52], [10.161, 0.16, 22.564], [0.051, 7.26, 20.483], [7.802, 1.945, 19.195], [9.631, 4.202, 11.143], [3.624, 5.113, 16.826], [5.159, 10.341, 16.636], [5.867, 5.779, 13.796], [9.416, 8.574, 12.808], [8.316, 1.885, 17.18], [6.28, 5.399, 20.653], [9.445, 3.95, 16.424], [9.872, 7.29, 17.156], [9.207, 0.136, 16.84], [2.765, 8.331, 15.32], [3.326, 6.982, 19.097], [6.596, 4.301, 15.909], [1.247, 3.422, 18.679], [5.057, 3.798, 17.065], [3.399, 1.175, 12.632], [8.672, 0.227, 14.917], [3.473, 10.324, 14.94], [3.403, 8.872, 17.196], [8.456, 5.225, 14.421], [10.179, 9.587, 14.277], [8.385, 8.82, 17.286], [9.466, 6.687, 13.385]]}, "structure_after_r2SCAN": {"cell_angstrom": [10.5, 10.5, 30.0], "elements": "Si O O O O O Si O O O O O Si Si O Si O O O Si O O O Si O Si Si Si O O Si Si O Si Si Si O O O Si Si O Si O O Si O O O O O Si O Si O O O O Si O Si O Si O O O O O O O O O O O O O O O Hf Hf O O O O O Hf Hf Hf Hf O O O O O O O Hf O Hf Hf O Hf O Hf Hf O O O O O Hf O O O O O O Hf O O O Hf O O Hf Hf O Hf O O Hf O Hf Hf O Hf O O O O O O Hf Hf O O La O O O O La Sn Sn Sn O O O Sn O O O O O Sn O Sn", "tags": "11011111001111111000010010000111011000100000100000101010101000101110011111122212122121211121221121222221222111211212211212111112221221221112221111111111111111111111111", "positions_angstrom": [[9.716, 2.694, 11.66], [0.898, 6.443, 12.845], [5.498, 1.942, 7.996], [5.31, 7.8, 12.193], [1.204, 6.081, 17.452], [3.58, 7.989, 10.187], [2.553, 6.85, 9.626], [0.508, 4.185, 14.888], [8.62, 5.064, 6.896], [3.021, 6.167, 8.202], [3.767, 1.652, 10.096], [7.02, 4.364, 11.169], [4.981, 8.547, 10.796], [6.884, 3.116, 12.19], [2.134, 4.059, 12.77], [6.989, 5.065, 14.572], [8.413, 6.526, 11.889], [2.45, 4.68, 5.993], [6.457, 4.384, 8.225], [3.416, 8.642, 6.457], [3.221, 0.674, 7.636], [8.339, 5.799, 9.394], [1.993, 8.897, 7.253], [6.089, 3.212, 7.174], [7.044, 2.528, 20.937], [8.752, 9.887, 7.518], [2.376, 6.126, 6.688], [6.188, 8.374, 8.008], [5.011, 3.895, 6.17], [1.967, 9.972, 14.112], [2.182, 5.622, 12.368], [4.494, 1.126, 11.427], [9.232, 0.253, 6.219], [8.364, 5.271, 10.911], [1.202, 3.255, 13.82], [0.744, 7.982, 7.78], [3.233, 3.182, 7.989], [9.786, 8.64, 7.691], [1.12, 7.574, 9.313], [7.53, 5.58, 8.012], [8.826, 3.444, 6.797], [0.48, 1.343, 7.836], [0.002, 1.269, 6.277], [3.533, 9.895, 5.427], [3.482, 6.199, 13.118], [3.462, 3.5, 6.389], [7.404, 2.807, 6.326], [4.726, 8.61, 7.39], [8.807, 0.345, 8.838], [3.287, 2.171, 5.483], [8.972, 6.371, 17.629], [3.953, 1.818, 8.538], [2.085, 2.137, 14.629], [2.821, 0.724, 6.03], [2.384, 5.724, 10.76], [9.991, 2.781, 5.87], [5.653, 2.15, 11.858], [9.069, 2.975, 8.339], [4.73, 7.094, 13.542], [6.768, 6.92, 7.59], [9.789, 1.638, 8.896], [0.836, 6.633, 6.85], [2.908, 0.886, 14.086], [7.237, 9.408, 7.344], [4.98, 10.125, 11.171], [10.283, 1.857, 10.402], [0.177, 2.383, 12.908], [3.229, 7.18, 5.776], [1.272, 0.677, 5.516], [9.814, 7.738, 19.542], [6.724, 3.716, 13.691], [6.104, 8.401, 9.632], [1.806, 6.039, 20.702], [9.928, 0.698, 19.361], [9.788, 2.404, 21.281], [10.916, 5.959, 24.987], [2.859, 5.965, 25.026], [8.427, 4.217, 23.218], [3.248, 2.471, 19.737], [1.711, 0.71, 24.607], [8.225, 2.211, 12.078], [10.953, 4.209, 23.03], [2.86, 9.459, 25.026], [7.167, 4.347, 18.971], [5.66, 5.971, 24.968], [11.265, 0.721, 20.935], [4.291, 9.464, 23.492], [11.21, 4.275, 20.836], [2.764, 6.048, 18.745], [4.53, 9.5, 21.284], [5.662, 2.47, 24.97], [2.088, 0.792, 19.291], [10.953, 7.711, 23.03], [5.702, 7.716, 23.009], [10.304, 7.679, 15.337], [7.226, 7.764, 19.396], [9.544, 5.967, 23.514], [1.76, 8.075, 18.936], [9.543, 2.467, 23.514], [1.711, 7.712, 24.608], [8.429, 7.719, 23.218], [6.952, 0.719, 24.602], [5.661, 9.468, 24.966], [3.291, 9.457, 19.562], [1.712, 4.211, 24.609], [3.173, 0.711, 23.208], [5.701, 4.214, 23.013], [5.066, 2.594, 17.16], [1.854, 9.462, 21.123], [4.619, 5.912, 21.446], [6.953, 4.218, 24.601], [1.828, 2.504, 21.205], [9.79, 9.53, 21.358], [8.101, 5.969, 25.031], [4.518, 2.438, 21.368], [3.175, 4.214, 23.211], [10.916, 9.467, 24.986], [8.442, 9.395, 19.772], [7.03, 9.505, 21.199], [2.863, 2.46, 25.026], [4.638, 0.746, 19.355], [6.953, 7.719, 24.598], [9.827, 5.961, 21.352], [1.15, 9.521, 16.61], [5.744, 7.632, 20.876], [8.508, 6.04, 19.628], [7.337, 0.636, 19.192], [4.292, 2.464, 23.494], [8.104, 2.47, 25.036], [8.425, 0.72, 23.22], [5.852, 4.295, 20.937], [8.101, 9.47, 25.032], [4.291, 5.966, 23.494], [5.953, 0.719, 20.906], [3.172, 7.714, 23.207], [9.543, 9.47, 23.512], [4.281, 8.115, 14.725], [9.712, 4.242, 19.42], [4.562, 4.12, 19.398], [5.7, 0.717, 23.013], [10.921, 2.461, 24.982], [10.951, 0.707, 23.027], [0.759, 7.744, 20.939], [8.577, 2.485, 19.61], [9.63, 4.27, 11.26], [4.177, 5.749, 17.341], [5.682, 11.107, 17.244], [5.94, 6.212, 14.179], [9.6, 8.843, 13.056], [9.06, 2.28, 17.548], [7.073, 5.914, 21.071], [9.658, 4.464, 16.599], [10.534, 7.722, 17.462], [10.102, 0.574, 17.308], [3.098, 9.216, 15.83], [4.211, 7.59, 19.546], [6.939, 4.622, 16.138], [2.009, 4.035, 19.176], [5.588, 4.428, 17.593], [3.369, 1.132, 12.58], [9.779, 0.714, 15.367], [4.053, 10.949, 15.176], [3.936, 9.474, 17.532], [8.546, 5.56, 14.503], [10.513, 9.556, 14.586], [9.154, 9.33, 17.636], [9.592, 6.884, 13.405]]}, "run_times": ["melt and quench of 2 cells with the learned potential PET-MAD, 64 runs (167 atoms): 2,199 to 6,487 s each on 4 vCPUs (AMD EPYC, Intel Xeon).", "r²SCAN relaxation, 127 runs (167 atoms): 126 to 1,233 s each on 16 vCPUs (AMD EPYC, Intel Xeon).", "HSE06 single point, 4 runs (167 atoms): 661 to 1,401 s each on 16 vCPUs (AMD EPYC, Intel Xeon)."]}